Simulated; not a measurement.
{"formula": "Y2VO4(PO4)", "space_group": "I-4m2", "property": "spin–orbit splittings at the band edges", "method": {"name": "r²SCAN with spin–orbit coupling", "program": "dft", "known_error": "In our tests on 11 semiconductors with no atom heavier than tellurium, r²SCAN's split-off energies were typically 5% under the measured ones (in Carrier and Wei, arXiv:cond-mat/0403409), while its gaps are usually too narrow, and its spin splittings have had only one test against measurement (Sakano et al., arXiv:1205.3005)."}, "notes": ["The bands, and so the gap, were made self-consistent with spin–orbit coupling, with no atom moved.", "The remaining notes are on the crystal's structure and ground state.", "In our tests on thirteen oxides of pentavalent V, the gap in r²SCAN was from 13% narrower than the measured one to 30% wider, and more often wider."], "structure": {"cell": {"a": 7.03, "c": 6.154}, "sites": [["Y", "2a", 0, 0, 0], ["Y", "2c", 0, 0.5, 0.25], ["V", "2b", 0, 0, 0.5], ["P", "2d", 0, 0.5, 0.75], ["O", "8i", 0.1846, 0, 0.6786], ["O", "8i", 0.3275, 0, 0.0938]], "relaxed_in": "r²SCAN", "starting_structure": "a calculated one, made by putting other elements into a structure from the Materials Project or the Crystallography Open Database and relaxing it with the learned potential PET-OMat"}, "values": {"r²SCAN_gap_without_the_coupling_eV": 3.43, "r²SCAN_gap_with_the_coupling_eV": 3.43, "valence_top_at": "Γ", "conduction_bottom_at": "Γ", "valence_spin_splitting_meV": 0, "valence_spin_splitting_coefficient_α_eV_Å": "under 0.05", "conduction_spin_splitting_meV": 0, "conduction_spin_splitting_coefficient_α_eV_Å": "under 0.05"}, "ground_state": {"method": "r²SCAN", "program": "dft", "energy_above_hull_meV_per_atom": 6, "magnetic_order": "none"}, "notes_on_the_results": {"notes": ["Without the coupling, the valence edge at Γ has three levels within 297 meV. With it, the second pair of levels there lies 295 meV lower than the first, and the third 300 meV lower. The closest fit to one threefold level has a split-off energy of 8.0 meV. That doesn't count as a value, since unrelated levels can fit so small an energy by chance.", "Without the coupling, the conduction edge isn't a threefold level that lies clear of the other bands, so it gets no split-off energy.", "Spins at the valence edge: the band's two branches lie within 1 meV of each other. Near Γ they have no splitting that is linear in k, or one with a coefficient under 0.05 eV Å. The fit gives about 0.013, which is too small to be resolved here.", "Spins at the conduction edge: the band's two branches lie within 1 meV of each other. Near Γ they have no splitting that is linear in k, or one with a coefficient under 0.05 eV Å. The fit gives about 0.007, which is too small to be resolved here."]}, "run_times": {"this_property": ["r²SCAN+SOC single point with band energies (12 atoms, 4×4×4 k-mesh, with a search for the band edges over many further k-points): 13 s on 16 vCPUs (AMD EPYC)."]}}